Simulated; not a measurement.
{"formula": "Ba2ZnF6", "space_group": "I4/mmm", "property": "point defect", "of": {"defect": "O on F's site", "site": ["F", "4c", 0, 0.5, 0]}, "method": {"name": "HSE06 supercell at one k-point, with the atoms held where r²SCAN left them after a search in PBEsol, and corrected for its size", "program": "VASP 6.6.1, with our DFT code for the band gap and the permittivities, and pydefect 0.10.1 for the correction", "known_error": "Only two deep acceptors' levels were checked, which were 0.06 and 0.13 eV deeper than measured."}, "notes": ["Charges from +1 to −1 were calculated, in a supercell of 81 atoms whose images lie 11.8 Å apart. There, at one mean-value k-point, away from Γ, VASP relaxed twelve defect structures with PBEsol, and then, with r²SCAN, the best at each charge that the defect held. A relaxation stops, often at its first step in the second functional, once it is predicted to gain under 4 meV more in the first or 8 meV in the second, and that gain is counted. One that runs out of steps may have up to 50 meV left. The size correction (after Kumagai and Oba) uses a static permittivity of 14.6 to 15.9 by axis. Of three sites it is on the one that is lowest at a charge of −1, by 0.43 and 1.41 eV in PBEsol. Its other charges were started only there, and on another site its levels may differ.", "Only the nearest neighbours are listed, so longer bonds may be left out.", "The remaining notes are on the crystal's structure and ground state.", "The gap of a halide in r²SCAN is typically 25 to 35% too narrow, by our tests."], "caution": "Some of these results are doubtful; see the notes after them.", "structure": {"cell": {"a": 4.122, "c": 15.965}, "sites": [["Ba", "4e", 0, 0, 0.3496], ["Zn", "2a", 0, 0, 0], ["F", "4c", 0, 0.5, 0], ["F", "4d", 0, 0.5, 0.25], ["F", "4e", 0, 0, 0.1212]], "relaxed_in": "r²SCAN", "starting_structure": "a calculated one from the Materials Project"}, "values": {"host_band_gap_eV": 7.33, "stable_charges": [1, 0, -1], "transition_levels": [{"charges": "+1/0", "above_valence_band_eV": 0.95, "below_conduction_band_eV": 6.38}, {"charges": "0/-1", "above_valence_band_eV": 2.55, "below_conduction_band_eV": 4.78}]}, "ground_state": {"method": "r²SCAN", "program": "our DFT code", "energy_above_hull_meV_per_atom": 4, "magnetic_order": "none"}, "notes_on_the_results": {"notes": ["VASP then ran HSE06 on three of the defect's structures and on the perfect cell, with the atoms held. Those are the states that were stable in r²SCAN or might become so, and the hybrid hasn't tested any other charge. The valence-band top is the perfect cell's highest level, moved by r²SCAN's step from its k-point to the true top, and the gap of 7.3 eV is HSE06's by our DFT code.", "As the Fermi level rises through the gap, the defect's charge goes from +1 to 0, then −1. (+1/0) lies 0.95 eV above the valence-band top and 6.38 eV below the conduction-band bottom. (0/−1) lies 2.55 eV above the valence-band top and 4.78 eV below the conduction-band bottom.", "Counting from the valence-band top, the study from r²SCAN's energies, in the same gap, has (+1/0) at 0.70 eV; (0/−1) at 2.51 eV.", "At a charge of −1, it has 2 Zn at 1.92 Å, where F had 2 Zn at 2.06 Å. At a charge of 0, with one unpaired electron and 92% of the atoms' spin on one O, it has 2 Zn at 2.05 Å, where F had 2 Zn at 2.06 Å. At a charge of +1, it has 1 F at 1.50 Å and 1 Zn at 1.89 Å, where F had 2 Zn at 2.06 Å (of which 1 Zn is now 3.36 Å away), and lies 1.6 Å off the site, and one F atom has moved 2.1 Å towards the defect's site.", "At a charge of +1, HSE06 leaves a force of 1.0 eV/Å, net of any in the perfect cell, on an atom, so that state might gain up to some tenths of an eV by relaxing.", "In the study in r²SCAN, the last hole at a charge of +1 is bound hardly more deeply, if at all, than one that traps itself in the perfect crystal, which gains 1.17 eV with its self-interaction avoided. So it may belong or pass to the host, and that charge may not be stable. HSE06 often makes so wide a gap too narrow, by a few tenths of an eV or, in the widest, by over 2 eV, so levels may lie further from one edge or both than is given, and one just inside the true gap may be missed.", "Another form of this crystal is 5 meV per atom lower, so this one may be unstable to a distortion that this supercell can't hold."]}, "run_times": {"this_property": ["Our DFT code, r²SCAN single point (9 atoms, 64 k-points): 5 s on 4 vCPUs (AMD EPYC).", "Our DFT code, HSE06 single point with band energies (9 atoms, 75 k-points, bands at 1 k-point): 26 s on 16 vCPUs (AMD EPYC).", "Our DFT code, r²SCAN single point with band energies (9 atoms, 147 k-points, bands at 4 k-points): 6 s on 4 vCPUs (AMD EPYC).", "Our DFT code, r²SCAN DFPT Γ-point phonons, permittivity and Born charges with their ground state (9 atoms, 64 k-points, further k-points of its own for the field's response): 30 s on 4 vCPUs (AMD EPYC).", "pydefect, finite-size charge corrections, 12 runs: 2 to 3 s each on 4 vCPUs (AMD EPYC), summing to 32 s.", "Its runs, timed or not, include those on the perfect crystal, and the semilocal search for the defect's structures."]}}